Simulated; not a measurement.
{"step": "SiH2Cl* → SiH2* + Cl*", "face": "CoSi(100)", "about": "Part of a network of reactions for the thermal atomic layer deposition of CoSi on itself. The slab was cut from the crystal at rev-vdW-DF2's lattice (a = 4.419 Å), and is 7.5 Å thick, with its lowest 50% of atoms held and Co and Si outermost. In rev-vdW-DF2 it had the lowest surface energy, by only 1 to 3%, of 29 endings of 6 low-index faces that aren't polar, each in its smallest cell, at chemical potentials midway between those of the film's equilibria with its two neighbouring solids. In rev-vdW-DF2's tests of this slab with Cl, CO and an adatom, a finer k-mesh than the energies' moved an energy of adsorption by up to 0.008 eV (0.5%), a wider cell (where the site was the same) by 0.005 eV (0.3%), and more held layers by 0.01 eV (0.7%), where the percentages are of those energies' mean size. The clean slab has no moment in rev-vdW-DF2, but r²SCAN+rVV10 has a magnetic state that is 20 meV an atom lower, which isn't used.", "method": "Plane-wave PAW DFT in our DFT code. rev-vdW-DF2 made the structures and vibrations, from starts that learned potentials proposed, and r²SCAN+rVV10, optB88-vdW and RPBE are single points on those structures. optB88-vdW is close kin to rev-vdW-DF2, so their agreement shows little, and RPBE has no dispersion, so it binds large fragments too weakly. A star marks what is adsorbed. Each fragment is alone in its cell on a clean face, where a film that grows is crowded and rough. Energies are electronic, with no zero-point energy unless they say so. The slab is Co48Si48, with its lowest 48 atoms held, in a cell of 1.17 nm² by 22.5 Å, with a dipole correction. Its k-mesh is 2×2 shifted for structures and 3×3 for energies, which are extrapolated from a Gaussian smearing of 0.2 eV. Each energy had a search for lower electronic states. rev-vdW-DF2's also tested for a magnet, and the other methods have spin only where it found one. Wavenumbers are with the slab held still, so by the reduced mass the stretch of a bond to one of its atoms is too low, by up to about half where that atom is much the lighter. Reactants and products are each at their lowest found, and apart, from runs that aren't among those timed here. Atoms count as bonded within 1.22 times the sum of their covalent radii plus 0.1 Å, and hollows of different stacking aren't told apart.", "search": "The learned potential PET-MAD began 18 scans and 40 guesses with the bonds half made, and refined the lowest, which it also tried at 24 other places. Another learned potential climbed from 32 copies of the lowest tops. DFT tried 3 of the lowest paths, and a lower one may exist. Moves between sites and conformers are taken to be faster than the step. One calculator jumped between all these structures, which is the likely cause of any warning on its trajectory's energy.", "known_errors": ["Against 15 barriers of small molecules on Ru, Rh, Ir and NiAl, derived from measurements (three are those of functionals that match molecular beams, one of them RPBE), the mean absolute error was 0.41 eV (46% of the mean size) in rev-vdW-DF2, 0.50 (55%) in r²SCAN+rVV10, 0.35 (39%) in optB88-vdW and 0.16 (18%) in RPBE. On average rev-vdW-DF2 put the 7 from the gas 0.56 eV (77%) too low, the 5 splittings on the surface 0.29 eV (31%) too low and the 3 recombinations 0.28 eV (22%) too high. In rev-vdW-DF2, 29 differences between them of over 0.2 eV (0.87 on average) were 58% off, and 86% had the right sign. So rev-vdW-DF2 missed our pass mark (0.2 eV and 25%, with differences under 50% off and 85% right in sign). RPBE met it. Trends between faces are barely tested. No measured case had a halogen, a precursor or a large ligand, or was on Mo or a silicide.", "A random 162 steps were searched again on PET-MAD alone, about three times as hard and from another seed. In rev-vdW-DF2 its top was over 0.1 eV lower (about 14% of a typical barrier) in 24, and that much higher in 11. Only 10 of the lower ones were converged saddles that lead to the products, and those were at most 0.5 eV lower.", "As a test of the program alone, VASP made r²SCAN+rVV10 single points on the same structures for 1099 steps of smaller fragments without spin. Its barriers differed from our DFT code's by a mean 0.004 eV (0.6% of their mean size), and by at most 0.03."], "outcome": "The top is a saddle that was converged on DFT's forces, with a negative curvature along its mode. DFT relaxations from its two sides gave the structures before and after it. Those could stop at 0.05 eV/Å, so either may be a shelf and no true minimum.", "top_above_the_reactants_eV": {"rev-vdW-DF2": 0.11, "r²SCAN+rVV10": 0.1, "optB88-vdW": 0.12, "RPBE": 0.12, "range": "0.02 eV, 18% of their mean size (0.02 eV without RPBE)"}, "reaction_energy_eV": {"rev-vdW-DF2": 0.16, "r²SCAN+rVV10": 0.08, "optB88-vdW": 0.16, "RPBE": 0.1, "range": "0.08 eV, 64% of their mean size (0.08 eV without RPBE)", "signs": "agree"}, "rates": {"about": "By transition-state theory, at kT/h over the highest in free energy of the top and the two sides, with no tunnelling, diffusion or count of equivalent paths. Where two fragments meet, a constant is per site, and is to be multiplied by both coverages. The adsorbate's atoms vibrate harmonically on a rigid slab, with imaginary modes and those under 50 cm⁻¹ raised to that, which understates the entropy of what is loosely bound.", "°C": [200, 300, 400], "forward": {"rev-vdW-DF2_zero_point_change_to_the_top_eV": -0.02, "rev-vdW-DF2_prefactor_over_the_top_at_300_°C_per_s": "3.9e+12", "log10_rate_constant_per_s": {"rev-vdW-DF2": [11.6, 11.8, 12.0], "r²SCAN+rVV10": [11.7, 11.9, 12.0], "optB88-vdW": [11.6, 11.8, 11.9], "RPBE": [11.5, 11.7, 11.9], "range": [0.2, 0.2, 0.1], "range_without_RPBE": [0.1, 0.1, 0.1]}}, "backward": {"rev-vdW-DF2_zero_point_change_to_the_top_eV": 0.0, "rev-vdW-DF2_prefactor_over_the_top_at_300_°C_per_s": "2.8e+12", "log10_rate_constant_per_s": {"rev-vdW-DF2": [13.0, 12.9, 12.8], "r²SCAN+rVV10": [12.2, 12.2, 12.3], "optB88-vdW": [12.9, 12.8, 12.8], "RPBE": [12.2, 12.3, 12.3], "range": [0.8, 0.7, 0.5], "range_without_RPBE": [0.8, 0.7, 0.5]}}}, "in_rev-vdW-DF2": {"apart": {"SiH2Cl*": "Si to 2 Co and 2 Si; H to 1 Co; Cl to 1 Co", "Cl*": "Cl to 1 Co and 1 Si", "SiH2*": "Si to 2 Co and 1 Si; H to 1 Co"}, "along_the_path": {"before": {"eV_against_the_top_on_the_structures_mesh": -0.11, "parting_Si1–Cl4_Å": 2.28, "bonded": "Si to 2 Co and 2 Si; H to 1 Co; Cl to 1 Co"}, "top": {"eV_against_the_top_on_the_structures_mesh": 0.0, "parting_Si1–Cl4_Å": 2.73, "bonded": "Si to 2 Co and 1 Si; H to 1 Co; Cl to 1 Co and 1 Si"}, "after": {"eV_against_the_top_on_the_structures_mesh": -0.03, "parting_Si1–Cl4_Å": 3.15, "bonded": "Si to 2 Co and 1 Si; H to 1 Co; Cl to 1 Co and 1 Si"}}, "at_the_top": {"bonds_to_the_slab_Å": {"Si1–Co(s)": [2.23, 2.23], "Si1–Si(s)": [2.46], "H2–Co(s)": [1.6], "Cl4–Co(s)": [2.36], "Cl4–Si(s)": [2.5]}, "own_bonds_Å": {"Si1–H2": 1.73, "Si1–H3": 1.49}, "bader_charge_e": -0.23, "bader_charges_e": {"Si1": 1.38, "H2": -0.43, "H3": -0.61, "Cl4": -0.58}, "work_function_eV": {"clean": 4.79, "with_it": 4.83}, "d_band_centre_of_the_bonded_atoms_when_clean_eV": -1.15, "largest_move_of_a_slab_atom_Å": 0.18, "wavenumbers_cm-1": "61i 105 146 201 227 350 480 580 595 934 1612 2171", "structure_Å": "Si1 0.00 0.00 1.30; H2 -1.54 0.73 1.60; H3 0.41 -0.49 2.64; Cl4 1.25 2.31 2.04; Co(s) 0.73 -0.15 -0.79; Si(s) -0.92 -1.87 -0.02; Co(s) -1.79 0.42 0.05; Si(s) 2.35 1.37 0.00; Co(s) 1.22 3.49 -0.01"}}, "notes": ["In rev-vdW-DF2, optB88-vdW the top lies below the reactants or the products, so the barrier is only the rise to the higher of those."], "run_times": ["a search for a fragment's poses with the learned potential PET-MAD (100 atoms): 215 s on 16 vCPUs (AMD EPYC).", "a search for a step's saddles with the learned potential PET-MAD (100 atoms): 796 s on 16 vCPUs (AMD EPYC).", "rev-vdW-DF2 search for a saddle and its ends in our DFT code, with the learned potential PET-MAD choosing the steps (100 atoms): 672 s on 16 vCPUs (AMD EPYC).", "rev-vdW-DF2 relaxation of a slab in our DFT code (96 atoms): 26 s on 16 vCPUs (AMD EPYC).", "rev-vdW-DF2 single point on a slab in our DFT code, with a search for lower electronic states, 3 runs (96 to 100 atoms): 20 to 545 s each on 16 vCPUs (AMD EPYC).", "r²SCAN+rVV10 single point on a slab in our DFT code, with a search for lower electronic states, 2 runs (96 to 100 atoms): 140 to 235 s each on 16 vCPUs (AMD EPYC).", "optB88-vdW single point on a slab in our DFT code, with a search for lower electronic states, 2 runs (96 to 100 atoms): 38 to 72 s each on 16 vCPUs (AMD EPYC).", "RPBE single point on a slab in our DFT code, with a search for lower electronic states, 2 runs (96 to 100 atoms): 33 to 48 s each on 16 vCPUs (AMD EPYC).", "searches for saddles and their ends with a learned potential, and not DFT (100 atoms): 11 s on one shared H100.", "rev-vdW-DF2 force constants of an adsorbate by finite differences in our DFT code (100 atoms): 883 s on 16 vCPUs (AMD EPYC)."]}